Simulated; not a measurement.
{"material": "amorphous C₄₈H₂₇Si₂₅ at 2.115 g/cm³", "nominal_atomic_percent": {"C": 48.0, "H": 27.0, "Si": 25.0}, "how_its_cells_were_made": "Learned potentials (NEPs) cooled 6 melts of about 124 atoms (starting temperature 3500 to 4000 K) at 7.6 to 8.8 K/ps, at the stated density. Of several coolings of each, the amorphous one of lowest energy was annealed by the learned potential PET-MAD. The amorphous ones were 1 from NEP89 and 5 from the NEP fitted to PBEsol. VASP, in r²SCAN+rVV10 without spin, then relaxed each glass's atoms at 0 K. Springs hindered gas molecules from forming while it was hot. The density is an input. So fast a quench leaves far more dangling bonds than a real film has, and the composition may really crystallise or unmix.", "cells": 6, "density": {"method": "It's an input.", "g_per_cm3": 2.12}, "pressure": {"method": "The static pressure at that density, in r²SCAN+rVV10 by our DFT code.", "known_error": "It was within 1.5 GPa of VASP's in 19 films. It depends on the quench, and isn't a prediction of a deposited film's stress.", "gpa": -2.4}, "thermal_conductivity": {"method": "Calculated by the harmonic theory of Allen and Feldman, in r²SCAN+rVV10 without spin, by our plane-wave PAW DFT code. That relaxed each cell's atoms again at its volume, to 0.003 eV/Å, and found its force constants by perturbation theory, at 500 eV and the k-point (¼, ¼, ¼). They were interpolated to 4×4×4 wavevectors. The long-ranged forces of the Born charges are left out in every cell, where the filled and empty levels at that k-point, which may be a defect's, lie within 0.5 eV, and the levels there are smeared by 0.05 eV. A mode's diffusivity sums its couplings to the others by the heat flux, and we gave that sum's delta function a Gaussian's standard deviation of 1.8 to 2 meV, which is four spacings of the lower half of the modes. The modes have Bose–Einstein statistics, and the structure is frozen at every temperature. Anharmonicity, the long free paths of sound waves, any electrons' heat and a film's interfaces are left out.", "known_error": "It failed its check, and can read far too low. For 17 films of silicon nitride, silicon and carbon at room temperature, it gave a median 0.7 of the measured value, and 0.4 to 1.0 for eight in ten. It told them apart no better than one constant does. Hydrogenated silicon came out at a third of the measured value, and a bulk diamond-like carbon at under a tenth. Three carbon films read 0.8 to 1.5 at room temperature, and 0.4 to 0.9 at 100 K.", "numerical_tests": "In tests on ten networks' cells, more k-points moved the value at 300 K by 1% or less, and the Born charges' forces by up to 3%. Twice the atoms raised silicon's by 11%. VASP's force constants, with our own sum, agreed within about 1% in one cell.", "cautions": ["Some of these results are doubtful; see the notes after them."], "at_300_k_w_per_m_k": 0.792, "its_standard_error_over_the_cells": 0.01, "by_cell_at_300_k_w_per_m_k": {"1": 0.825, "2": 0.776, "3": 0.803, "4": 0.821, "5": 0.764, "6": 0.764}, "thermal_diffusivity_at_300_k_mm2_per_s": 0.437, "by_temperature_w_per_m_k": {"100 K": 0.334, "150 K": 0.51, "200 K": 0.638, "250 K": 0.728, "300 K": 0.792, "400 K": 0.873, "500 K": 0.919, "600 K": 0.947}, "notes_on_the_results": {"cautions": ["In cells 2, 3, 4, 5 and 6, halving or doubling the Gaussian changes the value at 100 K by 15 to 19%."]}}, "minimum_thermal_conductivity": {"method": "Cahill and Pohl's formula, for comparison, with the speeds of sound from Voigt's averages of VASP's r²SCAN+rVV10 elastic constants. For those a learned potential proposed how the ions follow a strain.", "known_error": "For 17 films, the value at 300 K was a median 0.75 of the measured one, and 0.55 to 1.5 for eight in ten. It told them apart no better than one constant does.", "longitudinal_and_transverse_speeds_km_per_s": [8.69, 5.35], "at_300_k_w_per_m_k": 1.6, "at_high_temperature_w_per_m_k": 2.3}, "thermodynamics": {"method": "Our harmonic sums over the same r²SCAN+rVV10 modes of our DFT code, at constant volume.", "known_error": "They weren't checked against measurements. They leave out anharmonicity, expansion, the glass transition and the configurational entropy.", "heat_capacity_j_per_g_k": {"100 K": 0.19, "150 K": 0.367, "200 K": 0.544, "250 K": 0.71, "300 K": 0.858, "400 K": 1.09, "500 K": 1.26, "600 K": 1.38}, "vibrational_entropy_at_300_k_j_per_k_and_mole_of_atoms": 7.96, "zero_point_energy_mev_per_atom": 164.0}, "vibrations": {"method": "Our sums over the same harmonic r²SCAN+rVV10 modes and Allen–Feldman diffusivities of our DFT code, with the cells pooled. A participation ratio is 1 where all atoms share a mode's energy equally.", "known_error": "They weren't checked against measurements. In four cells of various glasses, VASP's wavenumbers agreed within about 5 cm⁻¹ (root mean square). So small a cell describes the lowest band poorly, and overstates a localised mode's participation ratio.", "columns": ["per cent of the modes", "their mean diffusivity in mm²/s", "per cent of the conductivity at 300 K", "their mean participation ratio at Γ"], "by_wavenumber_per_cm": {"0 to 200": [5.9, 1.132, 32.8, 0.31], "200 to 400": [18.7, 0.558, 44.9, 0.34], "400 to 600": [15.4, 0.308, 15.9, 0.31], "600 to 800": [18.7, 0.125, 5.1, 0.24], "800 to 1000": [15.7, 0.054, 1.2, 0.12], "1000 to 1200": [9.0, 0.022, 0.2, 0.06], "1200 to 1400": [5.3, 0.01, 0.0, 0.04], "1400 to 1600": [2.3, 0.006, 0.0, 0.03], "2000 to 2200": [0.2, 0.0, 0.0, 0.01], "2200 to 2400": [0.1, 0.003, 0.0, 0.01], "2800 to 3000": [3.4, 0.002, 0.0, 0.01], "3000 to 3200": [5.1, 0.002, 0.0, 0.01], "3200 to 3400": [0.1, 0.0, 0.0, 0.01]}}, "run_times": ["r²SCAN+rVV10 relaxation, perturbation theory and Allen–Feldman sums in our DFT code, 6 runs (120 to 125 atoms): 550 to 752 s each on 16 vCPUs (AMD EPYC)."]}